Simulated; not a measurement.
{"formula": "YAl7N8", "space_group": "Cm", "property": "point defect", "of": {"defect": "Al on Y's site"}, "method": {"name": "r²SCAN supercell at one k-point, searched from several starting structures in PBEsol, corrected for its size, and set against HSE06's band edges", "program": "VASP 6.6.1, with our DFT code for the band edges and the permittivity, and pydefect 0.10.1 for the correction", "known_error": "This sort of defect wasn't checked systematically, but donors' levels deeper than 0.1 eV were 0.4 eV from measured ones on average, and anion vacancies' 0.6 eV; formation energies were 0.5 eV off for Schottky and Frenkel pairs, nearly all in halides, and a like calculation of neutral oxygen vacancies was 0.8 eV off."}, "notes": ["Charges from +2 to −2 were calculated, in a supercell of 64 atoms whose images lie 9.8 Å apart. There, at one mean-value k-point, away from Γ, VASP relaxed 14 defect structures with PBEsol, and then, with r²SCAN, the best at each charge that the defect held. A relaxation stops, often at its first step in the second functional, once it is predicted to gain under 4 meV more in the first or 8 meV in the second, and that gain is counted. One that runs out of steps may have up to 50 meV left. The size correction (after Kumagai and Oba) uses a static permittivity of 8.8 to 10.2 by axis.", "The remaining notes are on the crystal's structure and ground state.", "The gap in r²SCAN is typically 20 to 30% too narrow, by our tests."], "caution": "Some of these results are doubtful; see the notes after them.", "structure": {"cell": {"a": 10.182, "b": 6.377, "c": 7.505, "beta": 132.21}, "sites": [["Y", "2a", 0, 0, 0], ["Al", "2a", 0.0957, 0, 0.6747], ["Al", "2a", 0.5066, 0, 0.017], ["Al", "2a", 0.5782, 0, 0.6701], ["Al", "4b", 0.2526, 0.2555, 0.5069], ["Al", "4b", 0.3453, 0.2474, 0.1841], ["N", "2a", 0.219, 0, 0.0078], ["N", "2a", 0.285, 0, 0.6752], ["N", "2a", 0.7011, 0, 0.0124], ["N", "2a", 0.7467, 0, 0.6391], ["N", "4b", 0.0348, 0.2706, 0.1953], ["N", "4b", 0.4445, 0.2547, 0.5126]], "relaxed_in": "r²SCAN", "starting_structure": "an ordered model of a disordered alloy, made by putting other elements into a structure from the Materials Project or the Crystallography Open Database and relaxing it with the learned potential PET-OMat"}, "values": {"host_band_gap_eV": 4.53, "stable_charges": [0], "transition_levels": [], "formation_energy_with_fermi_level_at_valence_band_top_eV": {"0": -2.54}, "formation_energy_with_fermi_level_in_mid_gap_eV": -2.54, "growth_for_these_energies": {"favours_the_defect": "most", "chemical_potentials_from_elements_at_0_K_eV": {"Al": -0.36, "Y": -1.02}, "in_equilibrium_with": ["the phases into which the crystal would decompose, in its place", "solid AlN from the Materials Project"]}}, "ground_state": {"method": "r²SCAN", "program": "our DFT code", "energy_above_hull_meV_per_atom": 152, "magnetic_order": "none"}, "notes_on_the_results": {"notes": ["Its formation energy is below zero at every Fermi level, so either the crystal takes up this defect in bulk, or a competing phase that would limit it isn't listed.", "Aligned by the mean electrostatic potential, HSE06's valence-band top lies 0.70 eV below r²SCAN's, and its conduction-band bottom 0.02 eV above r²SCAN's, whose gap is 3.80 eV with the supercell's settings. Unless it is said below, a deep level stays put while those edges move, so its depth changes by that edge's shift.", "At a charge of 0, it has 4 N at 1.87 to 1.90 Å, where Y had 4 N at 2.13 to 2.19 Å. At a charge of +1 the defect has the localised hole. It is shared by two N, which close from 2.84 to 2.57 Å and hold 33% and 28% of its orbital.", "These energies put the crystal 152 meV per atom above its competing phases of other formulas, so it is taken as level with them, which narrows the chemical potentials' range or fixes them.", "The following capture's numbers are only for information, and aren't settled, since the energy of one of its two charges isn't. At a charge of +1 the defect can capture an electron from the conduction-band bottom, which frees 3.94 eV. The atoms then move, by 1.8 amu^½ Å in mass-weighted distance, and give 0.77 eV to phonons, so the emission peaks at 3.17 eV. Of that relaxation, 0.20 eV is the correction for the cell's size, mostly for the ions' polarisation beyond it. The motion and its forces are only those within the cell. By the forces that set off that motion, the phonons' mean energy is 70 meV, and so the Huang–Rhys factor is 11. That makes the band 0.55 eV wide at half its height in the cold, and 0.58 eV at 300 K. The two states' parabolas cross 3.3 eV up, which is the classical barrier to capture without light. Any error in HSE06's gap passes into these energies.", "A hole traps itself beside it by 0.59 eV, and in the perfect crystal by 0.49 eV, so the defect hardly binds it, and the energy and levels at a charge of +1 aren't counted.", "These numbers aren't settled, and are only for information. With the Fermi level at the valence-band top, the formation energy came out at −3.13 eV at a charge of +1. A localised carrier's energy is from an orbital of the distorted cell without it, and moves with its band edge from r²SCAN to HSE06. Counted from the valence-band top, the runs put the level (+1/0) at 0.59 eV.", "With the Fermi level at the valence-band top, the formation energy is 8.98 eV at a charge of −2. By these runs that charge is never stable, and in a larger cell the defect may not keep it.", "N₂ is taken as no richer than at 1000 K and 1 bar, and all else is at 0 K. No growth is in equilibrium with so unstable a crystal. Its own atoms' chemical potentials are on average 0.15 eV higher than those that are used, and one element's may be several times that, which would shift the formation energies, but not the levels.", "An electron that might trap itself beside it wasn't sought. Places off the site weren't searched at a charge of 0, and so small an ion may lie lower at one. Only the nearest neighbours are listed, so longer bonds may be left out. HSE06 often makes so wide a gap too narrow, by a few tenths of an eV or, in the widest, by over 2 eV, so levels may lie further from one edge or both than is given, and one just inside the true gap may be missed. The edges' error also passes into the formation energies of charged states, and of those with a shallow or localised carrier."]}, "run_times": {"this_property": ["Our DFT code, r²SCAN single point (16 atoms, 45 k-points): 6 s on 4 vCPUs (AMD EPYC).", "Our DFT code, HSE06 single point with band energies (16 atoms, 3×3×3 k-mesh, bands at 1 k-point): 25 s on 16 vCPUs (AMD EPYC).", "Our DFT code, r²SCAN single point with band energies (16 atoms, 108 k-points, bands at 4 k-points): 12 s on 4 vCPUs (AMD EPYC).", "Our DFT code, r²SCAN DFPT Γ-point phonons, permittivity and Born charges with their ground state (16 atoms, 45 k-points, 45-point k-mesh for the density and further k-points of its own for the field's response): 26 s on 16 vCPUs (AMD EPYC).", "pydefect, finite-size charge corrections, 20 runs: 1 to 3 s each on 4 vCPUs (AMD EPYC), summing to 49 s.", "Its runs, timed or not, include those on the perfect crystal, and any on an element, but not those behind its hull of competing phases."]}}